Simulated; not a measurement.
{"formula": "Sr3Bi4", "space_group": "Cmcm", "property": "electric field gradients and quadrupole couplings", "method": {"name": "r²SCAN+rVV10", "program": "dft", "known_error": "In our tests on 74 crystals, 83 quadrupole couplings of various elements lay typically 10% from the measured ones, and within 25% four times in five, though small ones can be far off."}, "notes": ["The gradients are for atoms at rest. Vzz is the tensor's principal value of largest size. A coupling is the size of eQVzz/h, for the isotope's tabulated quadrupole moment Q (Stone, IAEA, INDC(NDS)-0833, 2021, and for Bi arXiv:2503.19488). A site's number counts its element's sites in the structure's order. The gradients are calculated with harder PAW data than usual, which can change the gradients at elements other than Bi by about a tenth.", "Spin–orbit coupling is left out, which can move the gradients at and beside Bi. In our tests it moved some heavy elements' by next to nothing, and Bi's in Bi₂Se₃ by over half."], "caution": "Some of these results are doubtful; see the notes after them.", "values": {"sites": {"Sr1": {"Vzz_1e21_V_per_m2": 0.77, "asymmetry": 0.21, "isotope": "87Sr", "quadrupole_coupling_size_MHz": 5.69, "highest_NQR_line_MHz": 0.945}, "Sr2": {"Vzz_1e21_V_per_m2": 2.14, "asymmetry": 0.19, "isotope": "87Sr", "quadrupole_coupling_size_MHz": 15.8, "highest_NQR_line_MHz": 2.62}, "Bi1": {"Vzz_1e21_V_per_m2": -108, "asymmetry": 0.67, "Vzz_axis": "at 90° to its shortest bond (to Bi)", "isotope": "209Bi", "quadrupole_coupling_size_MHz": 1105, "highest_NQR_line_MHz": 177}, "Bi2": {"Vzz_1e21_V_per_m2": -48.5, "asymmetry": 0.65, "Vzz_axis": "along a", "isotope": "209Bi", "quadrupole_coupling_size_MHz": 495, "highest_NQR_line_MHz": 79.6}, "Bi3": {"Vzz_1e21_V_per_m2": 95.0, "asymmetry": 0.68, "Vzz_axis": "towards a neighbouring Bi", "isotope": "209Bi", "quadrupole_coupling_size_MHz": 969, "highest_NQR_line_MHz": 155}}}, "structure": {"cell": {"a": 4.701, "b": 12.425, "c": 17.004}, "sites": [["Sr", "4c", 0, 0.0683, 0.25], ["Sr", "8f", 0, 0.3354, 0.0966], ["Bi", "4a", 0, 0, 0], ["Bi", "4c", 0, 0.7958, 0.25], ["Bi", "8f", 0, 0.3743, 0.6075]], "relaxed_in": "r²SCAN+rVV10", "starting_structure": "a calculated one from the Alexandria database"}, "ground_state": {"method": "r²SCAN+rVV10", "program": "dft", "energy_above_hull_meV_per_atom": 29, "magnetic_order": "none"}, "notes_on_the_results": {"notes": ["By Löwdin's projections, Bi1's p orbital along the axis of Vzz holds 1.45 electrons, and the two across it 0.95 each on average; Bi2's p orbital along the axis of Vzz holds 1.38 electrons, and the two across it 1.13 each on average; Bi3's p orbital along the axis of Vzz holds 0.89 electrons, and the two across it 1.33 each on average. These counts move charge from anions to cations, so they compare only between sites with like neighbours, and to about 0.03 electron. In our tests such counts followed large changes of a gradient, but not always those of about 10%.", "At Sr1 and Sr2, a coarser mesh of k-points may change the gradient by up to a quarter, or by 0.04 × 10²¹ V/m² where it is small.", "The remaining notes are on the crystal's structure and ground state.", "Another structure of this formula, one built by analogy with a form of Sr₃As₄, in space group Fdd2, lies 6 meV per atom below the crystal.", "Spin–orbit coupling takes the ground state's density of states at the Fermi level from 0.27 to 0.35 per eV per atom."]}, "run_times": {"this_property": ["r²SCAN+rVV10 single point with electric field gradients, 2 runs (14 atoms, 800 eV cutoff): 49 s (192 k-points) and 64 s (450 k-points) on 16 vCPUs (AMD EPYC).", "r²SCAN+rVV10 single point (14 atoms, 192 k-points): 27 s on 16 vCPUs (AMD EPYC).", "Together these used 37 vCPU-minutes."]}}